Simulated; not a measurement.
{"formula": "Ag2ZnSnS4", "space_group": "I-42m", "property": "Mössbauer parameters", "of": {"nucleus": "119Sn"}, "method": {"name": "r²SCAN", "program": "dft", "known_error": "In our tests its isomer shifts missed 27 measured ones by 0.12 mm/s on average, and its splittings were typically a quarter off, and too large for tin(II)."}, "notes": ["The parameters are for atoms at rest. The splitting has the sign of eQVzz, for the excited nucleus's tabulated quadrupole moment Q of −132 mb (Stone, IAEA, INDC(NDS)-0833, 2021).", "The isomer shift is against CaSnO₃ or SnO₂, from the density at the nucleus by a straight line that is fitted to measured shifts. How well it ranks similar crystals hasn't been tested.", "Spin–orbit coupling is left out, which can move the gradients at and beside Sn. In our tests it moved some heavy elements' by next to nothing, and Bi's in Bi₂Se₃ by over half.", "The remaining notes are on the crystal's structure and ground state.", "A real form can lie above another if it is made at high pressure or temperature. DFT can also misrank two forms, as r²SCAN puts rutile above anatase, and hcp Co above bcc.", "r²SCAN puts Cu's and Ag's filled d levels too high, so such a compound's gap is typically 0.6 to 1.1 eV too narrow, and can close."], "caution": "The crystal's structure or ground state is in some doubt; see the notes after the results.", "structure": {"cell": {"a": 5.48, "c": 12.211}, "sites": [["Ag", "4d", 0, 0.5, 0.25], ["Zn", "2a", 0, 0, 0], ["Sn", "2b", 0, 0, 0.5], ["S", "8i", 0.2443, 0.2443, 0.1145]], "relaxed_in": "r²SCAN", "starting_structure": "a calculated one from the Materials Project"}, "values": {"sites": {"Sn": {"isomer_shift_mm_per_s": 1.42, "quadrupole_splitting_mm_per_s": -0.2, "Vzz_1e21_V_per_m2": 2.44, "asymmetry": 0, "Vzz_axis": "along c"}}}, "ground_state": {"method": "r²SCAN", "program": "dft", "energy_above_hull_meV_per_atom": 20, "magnetic_order": "none"}, "notes_on_the_results": {"notes": ["By Löwdin's projections, Sn's valence shell holds 1.19 s and 1.94 p electrons, of which the p orbital along the axis of Vzz holds 0.62 electrons, and the two across it 0.66 each on average. These counts move charge from anions to cations, so they compare only between sites with like neighbours, and to about 0.03 electron. So small an imbalance says little about the gradient. In a few test crystals an s electron was worth about +3.6 mm/s of shift, and a p electron −0.4.", "The remaining notes are on the crystal's structure and ground state.", "The crystal lies 20 meV per atom above another structure of this formula, one from Alexandria in space group I-4."]}, "run_times": {"this_property": ["r²SCAN single point with electric field gradients (8 atoms, 200 k-points): 7 s on 4 vCPUs (AMD EPYC).", "r²SCAN single point (8 atoms, 200 k-points): 9 s on 4 vCPUs (AMD EPYC).", "Together these used 64 vCPU-seconds."]}}